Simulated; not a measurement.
{"formula": "Ba2BiO4", "space_group": "I4/mmm", "property": "electron–phonon coupling and superconductivity", "method": {"name": "An attempt at harmonic phonons and their coupling to the electrons by linear response in PBEsol, with spin–orbit coupling", "program": "dft", "known_error": "In our tests on 11 heavy superconductors it gave 0.4 to 3.4 times the measured transition temperatures, and typically 0.8 times."}, "notes": ["The second relaxation has no spin–orbit coupling.", "It's in PBEsol since we don't run r²SCAN's linear response with spin–orbit coupling."], "caution": "The crystal's structure or ground state is in some doubt; see the notes after the results.", "values": {"electron_phonon_coupling_lambda": null, "superconducting_temperature_K": null}, "structure": {"cell": {"a": 4.36, "c": 13.517}, "sites": [["Ba", "4e", 0, 0, 0.353], ["Bi", "2a", 0, 0, 0], ["O", "4c", 0, 0.5, 0], ["O", "4e", 0, 0, 0.1662]], "relaxed_in": "r²SCAN", "starting_structure": "a calculated one from the Open Quantum Materials Database"}, "ground_state": {"method": "r²SCAN", "program": "dft", "energy_above_hull_meV_per_atom": 8, "magnetic_order": "none"}, "notes_on_the_results": {"notes": ["No value is given. In PBEsol it has an imaginary harmonic phonon, of 5.2i meV at q = (0.33, 0.33, 0) in the reciprocal axes of the cell that is given. The crystal may distort, or be held by its atoms' own motion, or the functional may be wrong. In that phonon, O has 87% of the atoms' mean square displacement and Ba 13%. That displacement is 79% in the plane of a and b and 21% along c. Of the mean square motion between O and its nearest neighbours (Bi), nearly all is across the bonds. For the linear response, the crystal was first relaxed again in PBEsol, where its volume is 1.7% smaller.", "The remaining notes are on the crystal's structure and ground state.", "The crystal lies 8 meV per atom above another structure of this formula, one built by analogy with a form of Sr₂IrO₄, in space group P1.", "By the formula's charges, its Bi has a partly filled s shell, so in the real crystal those ions may split into two valences and open a gap. In our tests BaBiO₃, SrBiO₃ and BiO₂ were metals with one Bi site, but had gaps in lower forms with two."]}, "run_times": {"this_property": ["PBEsol single point, 2 runs (7 atoms): 6 s (64 k-points) and 16 s (800 k-points) on 4 vCPUs (Intel Xeon).", "PBEsol relaxation (7 atoms, 288 k-points, 6 steps): 15 s on 4 vCPUs (Intel Xeon).", "PBEsol+SOC DFPT electron–phonon coupling with its ground state, Boltzmann resistivity and Eliashberg equations, stopped early after an imaginary phonon (7 atoms, 243 k-points, 9-point q-mesh): 3.0 min on 60 vCPUs (Intel Xeon).", "Together these used 3.1 vCPU-hours."]}}